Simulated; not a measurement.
{"property": "how strain changes a point defect's energies", "host": "C11b MoSi2", "formula": "MoSi2", "defect": "Ga on a site of Mo", "symbol": "Ga_Mo", "method": "Plane-wave PAW DFT, in a supercell of 108 sites with 6×6×4 k-points, Methfessel–Paxton smearing of 0.2 eV and the defect's own symmetry, at 0 K and without vibrations, dispersion or spin–orbit coupling. It started on that site and was rattled and relaxed, and no other site was searched. PBEsol relaxed the atoms to 0.005 eV/Å without strain, and to 0.01 at each strain of the series. r²SCAN and RPBE each moved the atoms again, without strain. Each method has its own lattice and elastic constants, and its cutoff's middle is 390 eV in PBEsol, 450 eV in r²SCAN and 390 eV in RPBE. Each relaxed cell was searched for lower electronic states of that symmetry. A strained one starts from the unstrained structure and magnetic order, so another form may come lower under strain. Dipoles come from the stress less the perfect supercell's, averaged over the defect's own symmetry.", "known_error": "On about 4×4×4 k-points the main method (PBEsol, or RPBE in Fe, Co and Ni) missed 63 measured volumes of solutes and vacancies in elemental metals by just over 25% of their mean size on average, with every clear sign right, which narrowly fails a mark that was set beforehand. It was worst in iron and for both vacancies that were checked, whose contractions came out about twice the measured ones. No compound was checked. The series' departures from straight lines depend on the k-mesh, and are unsure.", "definitions": "Strain and stress are positive in tension. The conventional cell's a lies along x and its b in the plane of x and y, and tensors are listed as xx, yy, zz, yz, xz and xy. The elastic dipole is minus the formation energy's slope in the strain, with the atoms' chemical potentials fixed. The relaxation volume is that energy's slope in the pressure, where 1 Å³ is 6.24 meV/GPa. It's the crystal's change of volume at a fixed number of sites. An atom's listed neighbours are only its nearest, and may leave out bonds that are over about a tenth longer. Under biaxial strain the crystal is a film on the named plane with a free face, and under uniaxial stress a bar along the named direction with free sides, both by linear elasticity.", "notes": ["In this host the slopes under biaxial strain or uniaxial stress may depend on the k-mesh. In three of eight repeats on a finer k-mesh in non-cubic metals, a single defect's slope under biaxial strain or uniaxial stress moved by 12 to 17%, while its volume held."], "host_crystal": {"space_group": "I4/mmm", "a_b_c_Å": {"PBEsol": [3.19, 3.19, 7.82], "r²SCAN": [3.202, 3.202, 7.818], "RPBE": [3.231, 3.231, 7.904]}, "volume_per_atom_Å3": {"PBEsol": 13.27, "r²SCAN": 13.36, "RPBE": 13.75}, "bulk_modulus_GPa": {"PBEsol": 219, "r²SCAN": 218, "RPBE": 198}, "elastic_constants_in_PBEsol_GPa": {"C11": 416, "C12": 121, "C13": 95, "C33": 523, "C44": 206, "C66": 201}}, "structure_in_PBEsol": {"point_group_within_0.04_Å": "4/mmm", "in_words": "One Ga has 10 Si at 2.67 to 2.69 Å, and lies on a site of Mo, which in the perfect crystal has 10 neighbours at a mean 2.60 Å.", "nearest_atoms_Å": ["Ga 0.00 0.00 0.00", "Si 0.00 0.00 2.67", "Si 0.00 0.00 -2.67", "Si 1.66 -1.66 -1.31", "Si 1.66 -1.66 1.31", "Si -1.66 1.66 -1.31", "Si -1.66 1.66 1.31", "Si -1.66 -1.66 -1.31", "Si -1.66 -1.66 1.31", "Si 1.66 1.66 -1.31", "Si 1.66 1.66 1.31"]}, "Bader_charges_and_volumes_in_PBEsol": "Ga +0.25 e and 13.0 Å³; the perfect host's Mo +0.04 e and 14.7 Å³; the perfect host's Si -0.02 e and 12.6 Å³", "elastic_dipole_eV": {"PBEsol": [10.1, 10.1, -0.7, 0.0, 0.0, 0.0], "r²SCAN": [10.5, 10.5, -2.6, 0.0, 0.0, 0.0], "RPBE": [10.4, 10.4, 0.3, 0.0, 0.0, 0.0]}, "relaxation_volume_Å3": {"PBEsol": 5.1, "r²SCAN": 5.1, "RPBE": 6.1}, "slopes_of_the_formation_energy": {"meV_per_%_of_biaxial_strain": {"(0 0 1)": {"PBEsol": -204, "r²SCAN": -220, "RPBE": -207}}, "meV_per_%_of_strain_under_uniaxial_stress": {"[1 0 0]": {"PBEsol": -76, "r²SCAN": -84, "RPBE": -78}}}, "agreement_of_the_methods": "Each of the defect's volumes and slopes has 3 methods. Of the 3 that aren't close to zero, they agree on every sign, and their range is a median 9% of the largest size.", "series_in_PBEsol": {"hydrostatic_pressure": {"volume_change_%": [-1.5, 0.0, 1.5], "pressure_GPa": [3.39, 0.0, -3.16], "defect": {"change_in_formation_energy_meV": [102, 0, -108], "mean_distance_from_Ga_to_its_10_nearest_Si_Å": [2.668, 2.686, 2.703]}}, "biaxial_strain_on_(0 0 1)": {"strain_%": [-2.0, -1.0, 0.0, 1.0, 2.0], "stress_GPa": [-10.84, -5.22, 0.0, 4.82, 9.27], "volume_change_per_unit_strain": 1.64, "defect": {"change_in_formation_energy_meV": [320, 182, 0, -227, -497], "mean_distance_from_Ga_to_its_10_nearest_Si_Å": [2.651, 2.668, 2.686, 2.703, 2.721]}}, "uniaxial_stress_along_[1 0 0]": {"strain_%": [-1.0, 0.0, 1.0], "stress_GPa": [-3.78, 0.0, 3.65], "volume_change_per_unit_strain": 0.61, "defect": {"change_in_formation_energy_meV": [60, 0, -89], "mean_distance_from_Ga_to_its_10_nearest_Si_Å": [2.679, 2.686, 2.692]}}}, "run_times": ["PBEsol relaxation, in the DFT code (108 atoms): 22 s on 32 vCPUs (Intel Xeon).", "PBEsol relaxation and search for lower states of the perfect supercell, in the DFT code (108 atoms): 67 s on 32 vCPUs (AMD EPYC).", "PBEsol relaxation and search for lower states, in the DFT code (108 atoms): 310 s on 32 vCPUs (Intel Xeon).", "PBEsol relaxations and searches for lower states under strain of the perfect supercell, in the DFT code, 3 runs (108 atoms): 133 to 243 s each on 32 vCPUs (AMD EPYC).", "PBEsol relaxations and searches for lower states under strain, in the DFT code, 3 runs (108 atoms): 240 to 982 s each on 32 vCPUs (AMD EPYC, Intel Xeon).", "r²SCAN relaxation and search for lower states of the perfect supercell, in the DFT code (108 atoms): 162 s on 32 vCPUs (AMD EPYC).", "r²SCAN relaxation and search for lower states, in the DFT code (108 atoms): 402 s on 32 vCPUs (Intel Xeon).", "RPBE relaxation and search for lower states of the perfect supercell, in the DFT code (108 atoms): 75 s on 32 vCPUs (AMD EPYC).", "RPBE relaxation and search for lower states, in the DFT code (108 atoms): 156 s on 32 vCPUs (Intel Xeon)."]}